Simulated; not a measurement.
{"formula": "Na2PmPuTe4", "space_group": "P2/m", "property": "band gap", "method": {"name": "HSE06, without phonons or spin–orbit coupling", "program": "our DFT code", "known_error": "We have no test on such magnets, and in our tests on four magnetic dioxides of actinides HSE06 missed the measured gap by 0.3 eV on average."}, "notes": ["Whether the gap is direct is judged in the zone of the magnetic cell, which is twice as large as the crystal's primitive cell and folds its bands.", "Real 4f levels can lie within the gap, and absorb light below it.", "HSE06 with spin–orbit coupling isn't set up here for magnets.", "Spin–orbit coupling, which is left out, splits a partly filled f shell, and may change this gap markedly.", "The remaining notes are on the crystal's structure and ground state.", "Pm is calculated as trivalent, with its 4f electrons held in the core, so their moment and levels are left out. Its PAW file is pslibrary's, regenerated with an added f projector that was set by agreement with VASP.", "A partly filled 5f shell has several states in r²SCAN, and a calculation can end in one that is up to 0.1 eV per atom above the lowest, with another gap and another ranking of the magnetic orders.", "The ground state's values with spin–orbit coupling are our DFT code's without it, plus the changes that VASP finds in r²SCAN, since our DFT code can't add it with our PAW files that hold 4f electrons in the core.", "r²SCAN+rVV10 can choose the wrong magnetic order, or give one to a crystal that really has none."], "caution": "The crystal's structure or ground state is in some doubt; see the notes after the results.", "structure": {"cell": {"a": 7.771, "b": 4.522, "c": 7.837, "beta": 109.53}, "sites": [["Na", "1a", 0, 0, 0], ["Na", "1e", 0.5, 0.5, 0], ["Pm", "1f", 0, 0.5, 0.5], ["Pu", "1g", 0.5, 0, 0.5], ["Te", "2m", 0.2479, 0, 0.7411], ["Te", "2n", 0.2539, 0.5, 0.2601]], "relaxed_in": "r²SCAN+rVV10", "starting_structure": "a calculated one from the Alexandria database"}, "values": {"band_gap_eV": 1.74, "gap_type": "direct", "least_direct_gap_eV": 1.74, "band_gap_with_spin_orbit_eV": null}, "ground_state": {"method": "r²SCAN+rVV10", "program": "our DFT code", "energy_above_hull_meV_per_atom": 0, "band_gap_eV": 0.72, "band_gap_with_spin_orbit_eV": 0.59, "magnetic_order_without_4f_moments": "antiferromagnetic"}, "notes_on_the_results": {"notes": ["The remaining notes are on the crystal's structure and ground state.", "The ground state's moments on plutonium are the spins alone, without the orbital moments that spin–orbit coupling brings. The real moments on plutonium, and their order, may be quite different, or they may vanish.", "The ground state's band edges weren't searched for again with spin–orbit coupling, so its gap with that may be too wide."]}, "run_times": {"this_property": ["Our DFT code, HSE06 single point with band energies (16 atoms, 18 k-points, bands at 6 k-points, spin-polarised): 9.2 min on 16 vCPUs (AMD EPYC).", "Our DFT code, HSE06 single point with band energies (16 atoms, 18 k-points, bands at 6 k-points, spin-polarised): 28 min on 32 vCPUs (AMD EPYC).", "Our DFT code, PBEsol+U single point, 2 runs (16 atoms, 6 k-points, spin-polarised): 11 s to 1.7 min each on 4 vCPUs (AMD EPYC).", "Our DFT code, PBEsol+U search for the lowest filling of the orbitals (16 atoms, 6 k-points, spin-polarised, light settings): 2.4 min on 4 vCPUs (AMD EPYC).", "Together these used 17 vCPU-hours."]}}